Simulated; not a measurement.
{"material": "amorphous As₇S₆₉Se₂₄", "nominal_atomic_percent": {"As": 7.0, "S": 69.0, "Se": 24.0}, "how_its_cells_were_made": "A learned potential (a NEP) cooled 6 melts of about 100 atoms (starting temperature 1200 K) at 0.7 K/ps, under 0.3 GPa, and another, PET-MAD, annealed them. VASP, in r²SCAN+rVV10 without spin, then relaxed each glass's atoms and volume at 0 K. The melts were cooled under a load, which was chosen to bring six trial glasses near their measured densities. So fast a quench leaves more disorder than a real glass has, and the composition may really crystallise or unmix.", "cells": 6, "density": {"method": "The volume that VASP's r²SCAN+rVV10 gave after the learned potential's quench.", "known_error": "It was about 4% under the measured density in 32 chalcogenide glasses and films.", "g_per_cm3": 2.72}, "thermal_conductivity": {"method": "Calculated by the harmonic theory of Allen and Feldman, in r²SCAN+rVV10 without spin, by our plane-wave PAW DFT code. That relaxed each cell's atoms again at its volume, to 0.003 eV/Å, and found its force constants by perturbation theory, at 300 eV and Γ. They were interpolated to 4×4×4 wavevectors, with the long-ranged forces of the Born charges. Those forces are left out in cells 2 and 5, where the filled and empty levels at that k-point, which may be a defect's, lie within 0.5 eV, and the levels there are smeared by 0.05 eV. A mode's diffusivity sums its couplings to the others by the heat flux, and we gave that sum's delta function a Gaussian's standard deviation of 0.51 to 0.56 meV, which is four spacings of the lower half of the modes. The modes have Bose–Einstein statistics, and the structure is frozen at every temperature. Anharmonicity, the long free paths of sound waves, any electrons' heat and a film's interfaces are left out.", "known_error": "It usually reads low, and it failed its check on changes. For about 35 chalcogenide glasses and films at room temperature, it gave a median of about 0.75 of the measured value, and 0.6 to 1.15 for eight in ten. Most bulk selenides read about 0.7, as did Ge₂Sb₂Te₅, the best-measured film, while one laboratory's films and two Te-rich glasses mostly read high. It followed the changes among bulk Ge–Ga–Se glasses, but among like tellurides it did worse than assuming none. Other temperatures are unchecked, and many such glasses soften or crystallise below 600 K.", "numerical_tests": "In tests on about ten chalcogenide cells, another k-point moved the value at 300 K by up to 4%, and the recommended 500 eV by about 1% at most. Leaving out the Born charges' forces lowered it by 2 to 6%. VASP's force constants, with our own sum, gave 7% more in one cell. Twice the atoms moved GeSe₂'s by −1 ± 3%.", "cautions": ["Some of these results are doubtful; see the notes after them."], "at_300_k_w_per_m_k": 0.139, "its_standard_error_over_the_cells": 0.005, "by_cell_at_300_k_w_per_m_k": {"1": 0.123, "2": 0.155, "3": 0.143, "4": 0.126, "5": 0.141, "6": 0.148}, "thermal_diffusivity_at_300_k_mm2_per_s": 0.106, "by_temperature_w_per_m_k": {"100 K": 0.128, "150 K": 0.134, "200 K": 0.137, "250 K": 0.139, "300 K": 0.139, "400 K": 0.14, "500 K": 0.141, "600 K": 0.141}, "notes_on_the_results": {"cautions": ["In cells 2, 3 and 6, some interpolated modes away from Γ are imaginary, and are left out."]}}, "minimum_thermal_conductivity": {"method": "Cahill and Pohl's formula, for comparison, with the speeds of sound from Voigt's averages of VASP's r²SCAN+rVV10 elastic constants. For those a learned potential proposed how the ions follow a strain.", "known_error": "It reads high. For about 35 chalcogenides, the value at 300 K was a median 1.3 times the measured one, and 1.1 to 2.1 for eight in ten. Such cells' Young's moduli average about 14% under the measured ones, so the speeds are probably a little low.", "longitudinal_and_transverse_speeds_km_per_s": [2.29, 1.21], "at_300_k_w_per_m_k": 0.28, "at_high_temperature_w_per_m_k": 0.28}, "thermodynamics": {"method": "Our harmonic sums over the same r²SCAN+rVV10 modes of our DFT code, at constant volume.", "known_error": "They weren't checked against measurements. They leave out anharmonicity, expansion, the glass transition and the configurational entropy.", "heat_capacity_j_per_g_k": {"100 K": 0.31, "150 K": 0.386, "200 K": 0.434, "250 K": 0.464, "300 K": 0.483, "400 K": 0.505, "500 K": 0.516, "600 K": 0.523}, "vibrational_entropy_at_300_k_j_per_k_and_mole_of_atoms": 36.2, "zero_point_energy_mev_per_atom": 37.4}, "vibrations": {"method": "Our sums over the same harmonic r²SCAN+rVV10 modes and Allen–Feldman diffusivities of our DFT code, with the cells pooled. A participation ratio is 1 where all atoms share a mode's energy equally.", "known_error": "They weren't checked against measurements. In four cells of various glasses, VASP's wavenumbers agreed within about 5 cm⁻¹ (root mean square). So small a cell describes the lowest band poorly, and overstates a localised mode's participation ratio.", "columns": ["per cent of the modes", "their mean diffusivity in mm²/s", "per cent of the conductivity at 300 K", "their mean participation ratio at Γ", "per cent of the infrared intensity at Γ, by the Born charges of cells 1, 3, 4 and 6"], "by_wavenumber_per_cm": {"0 to 50": [16.1, 0.305, 51.2, 0.42, 0.8], "50 to 100": [19.7, 0.161, 33.0, 0.42, 2.8], "100 to 150": [11.7, 0.076, 9.1, 0.28, 4.8], "150 to 200": [10.3, 0.037, 3.8, 0.18, 6.6], "200 to 250": [7.8, 0.012, 0.9, 0.09, 7.7], "250 to 300": [4.4, 0.005, 0.2, 0.05, 8.5], "300 to 350": [9.1, 0.012, 1.0, 0.07, 38.5], "350 to 400": [8.4, 0.009, 0.6, 0.06, 12.0], "400 to 450": [4.3, 0.002, 0.1, 0.04, 5.6], "450 to 500": [5.9, 0.003, 0.1, 0.04, 8.0], "500 to 550": [1.8, 0.001, 0.0, 0.03, 2.6], "550 to 600": [0.2, 0.001, 0.0, 0.02, 2.2], "600 to 650": [0.2, 0.003, 0.0, 0.02, 0.0]}}, "dielectric_response": {"method": "Perturbation theory in r²SCAN+rVV10 by our DFT code, on one shifted k-point, with the ions' part from the harmonic modes at Γ. One soft mode can dominate that part in a cell, so these are medians over cells 1, 3, 4 and 6.", "known_error": "These weren't checked against measurements, and defect levels in a quenched cell's gap can inflate them. In 99 chalcogenide cells the electronic constant was a median 6% above that of a method in VASP, and the static one 9%.", "electronic_dielectric_constant": 5.16, "static_dielectric_constant": 5.71, "mean_born_charges_e": {"As": 1.51, "S": -0.18, "Se": 0.07}}, "run_times": ["r²SCAN+rVV10 relaxation, perturbation theory with a field and Allen–Feldman sums in our DFT code, 4 runs (98 to 102 atoms): 587 to 889 s each on 16 vCPUs (AMD EPYC).", "r²SCAN+rVV10 relaxation, perturbation theory and Allen–Feldman sums in our DFT code, 2 runs (98 to 102 atoms): 579 to 737 s each on 16 vCPUs (AMD EPYC)."]}